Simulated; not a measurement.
{"formula": "P4ON6", "space_group": "Pnnm", "property": "point defect", "of": {"defect": "Cl on O's site"}, "method": {"name": "HSE06 supercell at one k-point, with the atoms held where r²SCAN left them after a search in PBEsol, and corrected for its size", "program": "VASP 6.6.1, with our DFT code for the band gap and the permittivities, and pydefect 0.10.1 for the correction", "known_error": "Twenty donors' levels were 0.13 eV from measured ones on average, but the eight deeper than 0.1 eV were 0.3 off and the worst 1.2."}, "notes": ["Charges from +1 to −1 were calculated, in a supercell of 88 atoms whose images lie 11.5 Å apart. There, at one mean-value k-point, away from Γ, VASP relaxed ten defect structures with PBEsol, and then, with r²SCAN, the best at each charge that the defect held. A relaxation stops, often at its first step in the second functional, once it is predicted to gain under 4 meV more in the first or 8 meV in the second, and that gain is counted. One that runs out of steps may have up to 50 meV left. The size correction (after Kumagai and Oba) uses a static permittivity of 6.0 to 7.6 by axis.", "Only the nearest neighbours are listed, so longer bonds may be left out.", "The remaining notes are on the crystal's structure and ground state.", "The gap in r²SCAN is typically 20 to 30% too narrow, by our tests."], "caution": "Some of these results are doubtful; see the notes after them.", "values": {"host_band_gap_eV": 6.02, "stable_charges": [1, 0, -1], "transition_levels": [{"charges": "+1/0", "above_valence_band_eV": 2.77, "below_conduction_band_eV": 3.24}, {"charges": "0/-1", "above_valence_band_eV": 2.81, "below_conduction_band_eV": 3.21}]}, "structure": {"cell": {"a": 6.115, "b": 6.859, "c": 6.839}, "sites": [["P", "4e", 0, 0, 0.1859], ["P", "4g", 0.2057, 0.36, 0], ["O", "2c", 0, 0.5, 0], ["N", "4g", 0.1021, 0.137, 0], ["N", "8h", 0.1754, 0.8795, 0.2986]], "relaxed_in": "r²SCAN", "starting_structure": "a calculated one from the Materials Project"}, "ground_state": {"method": "r²SCAN", "program": "our DFT code", "energy_above_hull_meV_per_atom": 0, "magnetic_order": "none"}, "notes_on_the_results": {"notes": ["VASP then ran HSE06 on three of the defect's structures and on the perfect cell, with the atoms held. Those are the states that were stable in r²SCAN or might become so, and the hybrid hasn't tested any other charge. The valence-band top is the perfect cell's highest level, moved by r²SCAN's step from its k-point to the true top, and the gap of 6.0 eV is HSE06's by our DFT code.", "As the Fermi level rises through the gap, the defect's charge goes from +1 to 0, then −1. (+1/0) lies 2.77 eV above the valence-band top and 3.24 eV below the conduction-band bottom. (0/−1) lies 2.81 eV above the valence-band top and 3.21 eV below the conduction-band bottom.", "Counting from the valence-band top, the study from r²SCAN's energies, in the same gap, has (+1/0) at 2.73 eV; (0/−1) at 2.92 eV.", "At a charge of +1, it has 2 P at 2.19 Å, where O had 2 P at 1.58 Å, and lies 1.0 Å off the site. At a charge of 0, with one unpaired electron and 45% of the atoms' spin on one P, it has 1 P at 1.93 Å, where O had 2 P at 1.58 Å (of which 1 P is now 2.92 Å away), and lies 0.5 Å off the site, and one P atom has moved 1.1 Å away from the defect's site. At a charge of −1, it has 1 P at 1.92 Å, where O had 2 P at 1.58 Å (of which 1 P is now 3.09 Å away), and one P atom has moved 1.5 Å away from the defect's site.", "The charge 0 is stable by only 0.02 eV, which is within this method's error, so it may not be stable at all. HSE06 often makes so wide a gap too narrow, by a few tenths of an eV or, in the widest, by over 2 eV, so levels may lie further from one edge or both than is given, and one just inside the true gap may be missed."]}, "run_times": {"this_property": ["Our DFT code, r²SCAN single point (22 atoms, 36 k-points): 8 s on 4 vCPUs (AMD EPYC).", "Our DFT code, HSE06 single point with band energies (22 atoms, 3×3×3 k-mesh, bands at 7 k-points): 84 s on 16 vCPUs (AMD EPYC).", "Our DFT code, r²SCAN single point with band energies (22 atoms, 90 k-points, bands at 4 k-points): 13 s on 4 vCPUs (AMD EPYC).", "Our DFT code, r²SCAN DFPT Γ-point phonons, permittivity and Born charges with their ground state (22 atoms, 36 k-points, further k-points of its own for the field's response): 30 s on 16 vCPUs (AMD EPYC).", "pydefect, finite-size charge corrections, 10 runs: 2 to 3 s each on 4 vCPUs (AMD EPYC), summing to 21 s.", "Its runs, timed or not, include those on the perfect crystal, and the semilocal search for the defect's structures."]}}